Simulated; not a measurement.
{"formula": "YbRu2P2", "space_group": "I4/mmm", "property": "optical response and colour of a metal", "method": {"name": "r²SCAN", "program": "dft", "known_error": "In our tests on 21 metals, its reflectance near 633 nm missed the measured one by 4 percentage points in the median, but by 19 to 28 in copper, TiN and AuAl₂, and in an earlier test by 38 in VN."}, "notes": ["The spectrum is that of independent particles, without local fields or spin–orbit coupling. The free electrons' damping isn't calculated, but taken as 0.1 eV. The transitions between bands are smeared by 0.1 eV, and their lifetimes, which would smooth peaks and dips, are left out.", "A reflectance is a flat surface's at normal incidence, and the colour is that of its mirror reflection in daylight. They and ε are means over polarisations. The film is free-standing and has that mean ε, and the sunlight is AM1.5G. The sphere is far smaller than the wavelength, and a value for a range is a mean over photon energy. The dip is the lowest clear local minimum from 390 to 750 nm, and its place is only rough.", "Correlation, which makes the electrons of a narrow f band heavier, is left out, so the real plasma energies are probably lower. r²SCAN misplaces the f levels of Yb, so the transitions from or to them are unreliable.", "The lowest plasmon is taken as the first energy at which ε₁ rises through zero with an ε₂ under 2, or under 5 if that zero is sharp. The strongest peak of energy loss can lie far higher. Over 8 eV ε₁ often grazes zero, so the plasmon can be many eV wide, and another zero could have counted. Its energy hasn't been tested against measurement.", "The remaining notes are on the crystal's structure and ground state.", "r²SCAN binds trivalent Yb too weakly, by about 0.6 eV for each Yb atom beyond its usual error, and divalent YbCl₂ by 0.4, in our tests against measurement. It also puts Yb's filled 4f levels too high, which narrows the gap of a compound of divalent Yb or closes it."], "caution": "The crystal's structure or ground state is in some doubt; see the notes after the results.", "structure": {"cell": {"a": 4.031, "c": 9.579}, "sites": [["Yb", "2a", 0, 0, 0], ["Ru", "4d", 0, 0.5, 0.25], ["P", "4e", 0, 0, 0.3719]], "relaxed_in": "r²SCAN", "starting_structure": "a calculated one from the Materials Project"}, "values": {"unscreened_plasma_energy_of_free_electrons_eV": 3.81, "least_unscreened_plasma_energy_over_polarisations_eV": 3.46, "polarisation_of_plasmon_and_onset": "along c", "lowest_plasmon_eV": 18.23, "interband_onset_eV": null, "reflectance_percent": {"450 nm": 44, "550 nm": 44, "633 nm": 46, "650 nm": 44}, "permittivity_at_633_nm": {"ε1": 7.2, "ε2": 15}, "dip_in_reflectance": {"wavelength_nm": 690, "reflectance_percent": 40}, "interband_ε2": {"0.5 eV": 39, "0.75 eV": 46, "1 eV": 23, "1.25 eV": 20, "1.5 eV": 16, "2 eV": 16, "3 eV": 13, "5 eV": 8.6}, "colour_CIELAB": {"L*": 73, "a*": 2, "b*": 1, "C*": 2}, "sunlight_absorbed_by_an_opaque_piece_percent": 49, "daylight_through_a_10_nm_film_percent": 32, "width_of_hyperbolic_range_eV": 0.0, "absorption_of_a_small_sphere_in_water_um2_per_um3": {"400 to 700 nm": 16, "700 to 1350 nm": 7.5}, "mean_interband_ε2_from_800_to_2500_nm": 29}, "ground_state": {"method": "r²SCAN", "program": "dft", "energy_above_hull_meV_per_atom": 0, "magnetic_order": "none"}, "notes_on_the_results": {"notes": ["The free electrons' plasma energy is 3.81 eV (3.5 across c and 4.4 along c). The plasmon is given for light polarised along c, where the crystal conducts best. That polarisation's ε₁ first rises through zero at 1.83 eV, but with an ε₂ of 11 that is too damped to count as a plasmon. The lowest zero that is sharp, or has little loss, is the plasmon at 18.23 eV.", "Up to 8 eV, the mean ε₂ of the transitions between bands has local peaks of 51 at 0.6 eV, 15 at 2.7 eV and 11 at 5.4 eV. For light polarised along c, the ε₂ of the transitions between bands is already over 1 at 0.3 eV, the lowest energy that is looked at, so no onset is given. A clear window, in which it stays under 1 just above the plasmon, is looked for only where the plasmon lies under 5 eV.", "Between 0.5 and 5 eV, a small sphere of it in water absorbs with its most prominent peak at 3.92 eV, where its cross-section for each volume is 32 μm² per μm³ and ε is 0.55 + 8.4i for the polarisation that absorbs most. The sphere's plasmon needs ε₁ near −3.5 and a small ε₂.", "From 1.07 eV to 1.82 eV, ε₁ is negative for one polarisation and positive for another, and that is the widest of several such stretches. But to count as hyperbolic it has to be larger in size than ε₂ in both, and no such range is 0.05 eV wide. Within that stretch it comes nearest at 1.68 eV, where ε is 3.9 + 12i across c and −3.7 + 10i along c.", "The remaining notes are on the crystal's structure and ground state.", "Spin–orbit coupling takes the ground state's density of states at the Fermi level from 0.45 to 0.75 per eV per atom. So large a change may come from a sharp peak, and is then unreliable."]}, "run_times": {"this_property": ["r²SCAN single point with independent-particle optics (5 atoms, 864 k-points, 40 empty bands): 2.4 min on 4 vCPUs (AMD EPYC)."]}}